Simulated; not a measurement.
{"formula": "Ba6RhAs2Cl3", "space_group": "C2/m", "property": "electric field gradients and quadrupole couplings", "method": {"name": "r²SCAN+rVV10", "program": "dft", "known_error": "In our tests on 74 crystals, 83 quadrupole couplings of various elements lay typically 10% from the measured ones, and within 25% four times in five, though small ones can be far off."}, "notes": ["The gradients are for atoms at rest. Vzz is the tensor's principal value of largest size. A coupling is the size of eQVzz/h, for the isotope's tabulated quadrupole moment Q (Stone, IAEA, INDC(NDS)-0833, 2021). A site's number counts its element's sites in the structure's order.", "The remaining notes are on the crystal's structure and ground state.", "In our tests on compounds of Rh, Ir, Pd, Pt or Au with oxygen or a halogen, the gap in r²SCAN+rVV10 was typically 30 to 50% narrower than HSE06's, which may itself be too wide."], "values": {"sites": {"Ba1": {"Vzz_1e21_V_per_m2": 8.17, "asymmetry": 0.58, "isotope": "137Ba", "quadrupole_coupling_size_MHz": 46.6, "highest_NQR_line_MHz": 24.6}, "Ba2": {"Vzz_1e21_V_per_m2": 7.86, "asymmetry": 0.55, "isotope": "137Ba", "quadrupole_coupling_size_MHz": 44.9, "highest_NQR_line_MHz": 23.5}, "Rh": {"Vzz_1e21_V_per_m2": 0.53, "asymmetry": 0.58}, "As": {"Vzz_1e21_V_per_m2": 4.05, "asymmetry": 0.01, "isotope": "75As", "quadrupole_coupling_size_MHz": 30.5, "highest_NQR_line_MHz": 15.2}, "Cl1": {"Vzz_1e21_V_per_m2": -1.36, "asymmetry": 0.65, "Vzz_axis": "at 54° to its shortest bond (to Ba)", "isotope": "35Cl", "quadrupole_coupling_size_MHz": 2.68, "highest_NQR_line_MHz": 1.43}, "Cl2": {"Vzz_1e21_V_per_m2": -1.35, "asymmetry": 0.35, "Vzz_axis": "at 54° to its shortest bond (to Ba)", "isotope": "35Cl", "quadrupole_coupling_size_MHz": 2.67, "highest_NQR_line_MHz": 1.36}}}, "structure": {"cell": {"a": 8.011, "b": 13.876, "c": 7.953, "beta": 109.65}, "sites": [["Ba", "4i", 0.2448, 0, 0.7763], ["Ba", "8j", 0.2356, 0.1602, 0.2261], ["Rh", "2a", 0, 0, 0], ["As", "4g", 0, 0.3333, 0], ["Cl", "2d", 0, 0.5, 0.5], ["Cl", "4h", 0, 0.1675, 0.5]], "relaxed_in": "r²SCAN+rVV10", "starting_structure": "a calculated one from the Alexandria database"}, "ground_state": {"method": "r²SCAN+rVV10", "program": "dft", "energy_above_hull_meV_per_atom": 0, "magnetic_order": "none"}, "notes_on_the_results": {"notes": ["By Löwdin's projections, Cl1's p orbital along the axis of Vzz holds 1.83 electrons, and the two across it 1.83 each on average; Cl2's p orbital along the axis of Vzz holds 1.83 electrons, and the two across it 1.83 each on average. These counts move charge from anions to cations, so they compare only between sites with like neighbours, and to about 0.03 electron. In our tests an imbalance of under 0.2 electron followed the gradient poorly."]}, "run_times": {"this_property": ["r²SCAN+rVV10 single point with electric field gradients (12 atoms, 96 k-points): 17 s on 16 vCPUs (Intel Xeon).", "r²SCAN+rVV10 single point (12 atoms, 96 k-points): 17 s on 16 vCPUs (Intel Xeon).", "Together these used 9.1 vCPU-minutes."]}}